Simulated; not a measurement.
{"material": "amorphous SiO₂/largely crystalline HfO₂ with an oxide layer of 75% Be and 25% Th", "family": "dipole layers between amorphous silica and largely crystalline hafnia", "design": {"dopant": "Be", "codopant": "Th", "share": 25}, "added_cations_1e14_per_cm2": {"Be": 5.44, "Th": 1.81}, "method": "Learned potentials made this structure. NEP89 quenched the two films, and PET-MAD relaxed them, and then, with every mass set to 25 u, melted the middle of the stack at 5000 K, held it at 3200 K for 4.5 ps, cooled it to 1400 K in 9 ps and then to 100 K, and relaxed it. r²SCAN at 500 eV (PAW, Γ point, dipole correction) then relaxed it for up to 12 steps, towards 0.12 eV/Å. Atoms tagged 0 stayed where the potentials put them, and those tagged 2 moved as one body. The undoped stacks' and crystalline oxides' values were calculated beforehand in the DFT code, with the same PAW files. A threshold shift is the vacuum step of a blank, which is the same stack with a layer of HfO₂, less this stack's.", "check_against_measurements": "This method missed its check: for six elements, differences between mean shifts were 0.32 V off, where 0.25 was allowed and predicting no change gives 0.44. That supports a large change's direction, and not its size. The other quantities are unchecked. No measured shift was compared for Be. No measured shift was compared for Th.", "limits": "There is no silicon channel, gate metal or fixed charge, and the layer was put at the interface by hand. The potentials have no explicit long-range electrostatics. PET-MAD's energies favour large dipoles more than r²SCAN's do, so it probably exaggerates differences between layers. The slab's free faces can set its gap. The melt's height is fixed by an assumed volume for each oxide, which the added thickness mostly repeats.", "note": "This is one small glass. Its step scatters from glass to glass by 0.6 to 1.2 V, depending on the layer, so only the mean of many is a prediction. A state's shares are as the DFT code divides it among the atoms, and another division would give other shares.", "zero_of_the_shifts": "The blank only adds HfO₂ to HfO₂, which should shift nothing, yet its vacuum step lies 0.26 ± 0.05 V from that of the stack with no layer, for an unknown cause. So the zero of these shifts is unsure by about that much, and those from the blank were mostly more negative than the measured ones. This layer's mean shift is negative from the blank and positive from the stack with no layer, so the calculation doesn't show which way it moves a threshold.", "threshold_shift_of_all_cells_V": {"mean": -0.109, "standard_error": 0.065, "cells": 127, "mean_from_the_stack_with_no_layer": 0.157}, "r2SCAN": {"vacuum_step_hafnia_less_silica_eV": -1.217, "slab_gap_eV": 4.239, "highest_filled_state_shares": {"O": 0.95, "Si": 0.0, "Hf": 0.05, "Be": 0.0, "Th": 0.0}, "lowest_empty_state_shares": {"O": 0.41, "Si": 0.01, "Hf": 0.49, "Be": 0.01, "Th": 0.08}, "threshold_shift_V": -0.333, "largest_force_left_eV_per_angstrom": 0.07, "dopants": {"Be": {"effective_coordination_number": 3.3, "oxygen_bond_angstrom": 1.596, "share_of_its_oxygens_on_Si": 0.29, "share_of_its_oxygens_on_Hf": 0.64}, "Th": {"effective_coordination_number": 5.36, "oxygen_bond_angstrom": 2.315, "share_of_its_oxygens_on_Si": 0.4, "share_of_its_oxygens_on_Hf": 0.5}}, "Si_O_Si_bridges": 41, "oxygens_on_one_Si": 15, "O_O_bonds": 0}, "structure_from_the_learned_potentials": {"cell_angstrom": [10.5, 10.5, 28.0], "elements": "O O Si O O O O O O O Si O O O Si Si O O Si Si O O Si Si O O Si O Si Si O Si Si Si Si Si O Si Si O Si O Si O O O O O Si O O O O O O Si O O O O O O O Si O O Si O O O O O Hf O O Hf O O O O O Hf Hf Hf O Hf O O O O Hf O O O Hf O O Hf Hf O O O O O O O Hf O O O Hf Hf Hf O O O O O O O O Hf O O O Hf Hf Hf O Hf O Hf O O Hf O O O O Hf Hf Hf O O O O O Be O Be Be O O Be O Th O Th O O Be Be", "tags": "010111010010110100001001011111000111000000000101000011110111110111111000211212212211112222212211112211211212211121122121221121121222211211221221111111111111111111", "positions_angstrom": [[8.918, 8.432, 8.271], [2.917, 0.719, 11.952], [9.775, 1.052, 7.038], [8.021, 10.286, 9.855], [9.507, 8.321, 10.692], [2.057, 8.141, 18.93], [4.837, 8.443, 7.869], [9.883, 6.938, 12.764], [6.283, 1.078, 8.485], [0.777, 1.049, 6.45], [6.434, 7.938, 11.789], [5.702, 6.305, 5.441], [1.046, 10.185, 10.343], [4.914, 6.388, 9.826], [7.134, 6.383, 6.313], [2.465, 9.923, 11.106], [3.78, 4.45, 5.186], [2.109, 9.531, 5.326], [1.842, 8.138, 6.167], [5.511, 2.351, 7.84], [10.082, 9.567, 13.073], [2.535, 3.349, 7.14], [4.111, 5.93, 5.837], [8.169, 3.788, 10.344], [6.579, 3.515, 7.617], [2.169, 8.846, 12.374], [0.558, 1.124, 9.81], [4.246, 4.513, 11.524], [9.344, 8.37, 12.269], [8.315, 8.742, 9.696], [4.159, 5.885, 7.461], [8.142, 3.76, 7.339], [2.794, 3.078, 8.709], [0.107, 3.283, 11.983], [2.685, 4.88, 11.084], [10.478, 6.678, 14.236], [8.94, 2.442, 6.738], [2.239, 0.499, 6.024], [9.228, 8.556, 6.681], [8.087, 7.658, 5.911], [5.133, 6.892, 8.304], [8.111, 5.044, 6.314], [3.501, 2.99, 5.875], [4.367, 2.756, 8.908], [4.866, 2.257, 6.365], [9.355, 4.168, 11.417], [2.849, 6.98, 5.518], [6.772, 4.547, 10.573], [3.508, 9.333, 8.199], [3.264, 0.193, 7.305], [6.653, 6.576, 7.856], [2.259, 8.384, 7.736], [6.94, 8.017, 10.232], [2.444, 6.38, 11.524], [1.666, 3.853, 11.891], [3.431, 9.147, 19.08], [0.204, 7.961, 6.224], [2.469, 4.446, 9.535], [7.819, 2.238, 10.428], [5.231, 8.78, 12.42], [6.055, 0.652, 11.316], [2.148, 3.621, 15.159], [8.663, 4.085, 8.85], [6.94, 0.95, 10.016], [3.453, 9.533, 9.834], [6.101, 6.395, 12.144], [5.499, 5.409, 10.998], [1.842, 1.902, 9.218], [9.356, 5.805, 15.04], [9.102, 10.183, 6.429], [2.8, 1.732, 5.093], [9.939, 0.973, 8.658], [10.218, 8.012, 22.48], [10.142, 5.038, 17.162], [6.962, 7.738, 17.467], [6.718, 2.764, 22.483], [3.219, 1.552, 16.259], [1.471, 4.057, 22.855], [3.218, 1.289, 21.093], [4.95, 5.337, 19.234], [10.216, 9.264, 20.897], [3.218, 2.763, 22.481], [3.13, 6.287, 18.74], [10.342, 9.161, 18.839], [0.637, 2.632, 17.416], [1.546, 0.842, 17.225], [8.468, 1.618, 22.907], [3.218, 6.54, 21.095], [6.719, 6.539, 21.095], [8.466, 9.307, 22.855], [8.468, 5.427, 21.382], [5.356, 2.621, 18.499], [10.219, 6.541, 21.091], [1.467, 1.616, 22.905], [9.631, 9.638, 15.185], [5.631, 9.13, 15.023], [1.233, 0.081, 14.738], [7.895, 1.707, 16.607], [3.218, 8.013, 22.482], [4.968, 1.617, 22.906], [10.266, 10.276, 17.01], [0.601, 8.092, 14.762], [10.217, 1.29, 21.094], [4.866, 10.358, 19.322], [8.94, 2.943, 15.587], [4.968, 6.867, 22.907], [8.568, 6.458, 16.92], [6.717, 9.262, 20.898], [10.217, 4.014, 20.9], [6.067, 2.087, 15.96], [6.602, 9.134, 18.78], [10.125, 3.927, 18.754], [6.719, 8.012, 22.482], [1.227, 0.239, 19.178], [0.046, 1.922, 11.114], [4.964, 4.058, 22.856], [8.464, 4.059, 22.857], [3.615, 7.085, 13.907], [6.718, 1.29, 21.095], [4.558, 7.974, 18.878], [8.47, 6.866, 22.907], [4.968, 0.176, 21.382], [8.453, 5.214, 19.212], [8.377, 8.157, 15.55], [3.218, 4.013, 20.897], [4.815, 1.079, 17.478], [6.596, 4.159, 18.741], [1.467, 0.177, 21.38], [8.138, 0.41, 14.93], [4.968, 5.427, 21.383], [4.967, 9.307, 22.855], [8.466, 0.178, 21.382], [6.718, 4.012, 20.899], [6.954, 5.014, 16.903], [0.085, 3.988, 15.444], [1.466, 9.308, 22.853], [0.105, 2.922, 13.554], [6.61, 0.095, 17.417], [3.218, 9.262, 20.898], [10.218, 2.763, 22.483], [3.153, 5.428, 15.021], [1.467, 5.427, 21.383], [1.467, 6.867, 22.907], [8.343, 2.761, 18.337], [4.705, 1.931, 13.852], [3.195, 10.112, 17.731], [8.484, 9.912, 19.232], [6.009, 5.37, 15.705], [9.789, 7.547, 17.981], [5.002, 7.755, 14.38], [6.672, 8.088, 15.812], [7.733, 8.581, 12.624], [3.087, 6.052, 16.815], [1.156, 9.272, 13.635], [5.961, 6.785, 15.179], [2.435, 1.816, 13.832], [1.459, 5.226, 19.267], [6.138, 0.165, 13.477], [1.174, 5.61, 14.301], [4.926, 4.392, 15.096], [2.86, 7.407, 12.555], [5.197, 2.886, 14.968]]}, "structure_after_r2SCAN": {"cell_angstrom": [10.5, 10.5, 28.0], "elements": "O O Si O O O O O O O Si O O O Si Si O O Si Si O O Si Si O O Si O Si Si O Si Si Si Si Si O Si Si O Si O Si O O O O O Si O O O O O O Si O O O O O O O Si O O Si O O O O O Hf O O Hf O O O O O Hf Hf Hf O Hf O O O O Hf O O O Hf O O Hf Hf O O O O O O O Hf O O O Hf Hf Hf O O O O O O O O Hf O O O Hf Hf Hf O Hf O Hf O O Hf O O O O Hf Hf Hf O O O O O Be O Be Be O O Be O Th O Th O O Be Be", "tags": "010111010010110100001001011111000111000000000101000011110111110111111000211212212211112222212211112211211212211121122121221121121222211211221221111111111111111111", "positions_angstrom": [[8.918, 8.432, 8.271], [2.934, 0.652, 11.97], [9.775, 1.052, 7.038], [8.014, 10.3, 9.862], [9.477, 8.328, 10.67], [1.803, 8.085, 18.802], [4.837, 8.443, 7.869], [9.75, 6.937, 12.73], [6.283, 1.078, 8.485], [0.777, 1.049, 6.45], [6.372, 7.942, 11.735], [5.702, 6.305, 5.441], [1.014, 10.197, 10.357], [4.882, 6.401, 9.821], [7.134, 6.383, 6.313], [2.424, 9.889, 11.116], [3.78, 4.45, 5.186], [2.109, 9.531, 5.326], [1.842, 8.138, 6.167], [5.511, 2.351, 7.84], [9.996, 9.573, 13.051], [2.535, 3.349, 7.14], [4.111, 5.93, 5.837], [8.117, 3.801, 10.329], [6.579, 3.515, 7.617], [2.049, 8.839, 12.397], [0.56, 1.134, 9.8], [4.178, 4.552, 11.521], [9.258, 8.382, 12.235], [8.287, 8.754, 9.679], [4.159, 5.885, 7.461], [8.142, 3.76, 7.339], [2.794, 3.078, 8.709], [0.041, 3.315, 11.95], [2.622, 4.906, 11.056], [10.317, 6.641, 14.201], [8.94, 2.442, 6.738], [2.239, 0.499, 6.024], [9.228, 8.556, 6.681], [8.087, 7.658, 5.911], [5.133, 6.892, 8.304], [8.111, 5.044, 6.314], [3.501, 2.99, 5.875], [4.367, 2.756, 8.908], [4.866, 2.257, 6.365], [9.289, 4.202, 11.406], [2.849, 6.98, 5.518], [6.703, 4.53, 10.533], [3.508, 9.333, 8.199], [3.264, 0.193, 7.305], [6.653, 6.576, 7.856], [2.259, 8.384, 7.736], [6.901, 8.03, 10.182], [2.345, 6.412, 11.44], [1.599, 3.894, 11.881], [3.143, 9.103, 18.946], [0.204, 7.961, 6.224], [2.436, 4.441, 9.516], [7.799, 2.245, 10.425], [5.129, 8.761, 12.306], [5.99, 0.667, 11.269], [1.99, 3.6, 15.101], [8.663, 4.085, 8.85], [6.926, 0.958, 10.013], [3.409, 9.502, 9.837], [6.092, 6.394, 12.113], [5.454, 5.414, 10.988], [1.863, 1.884, 9.217], [9.184, 5.764, 14.975], [9.102, 10.183, 6.429], [2.8, 1.732, 5.093], [9.939, 0.973, 8.658], [9.934, 7.953, 22.36], [9.899, 4.992, 17.093], [6.732, 7.69, 17.383], [6.434, 2.705, 22.362], [3.019, 1.505, 16.119], [1.187, 3.999, 22.734], [2.934, 1.23, 20.973], [4.692, 5.292, 19.117], [9.932, 9.205, 20.776], [2.934, 2.704, 22.36], [2.866, 6.247, 18.638], [10.015, 9.197, 18.717], [0.444, 2.6, 17.261], [1.31, 0.77, 17.012], [8.184, 1.56, 22.787], [2.934, 6.481, 20.975], [6.435, 6.48, 20.974], [8.182, 9.248, 22.734], [8.184, 5.368, 21.262], [5.102, 2.582, 18.385], [9.935, 6.483, 20.971], [1.183, 1.558, 22.785], [9.38, 9.581, 15.123], [5.399, 9.087, 14.96], [1.061, 0.042, 14.847], [7.752, 1.596, 16.529], [2.934, 7.954, 22.362], [4.684, 1.558, 22.786], [9.826, 10.398, 16.925], [0.412, 8.056, 14.762], [9.934, 1.231, 20.974], [4.586, 10.334, 19.196], [8.775, 2.857, 15.505], [4.685, 6.808, 22.786], [8.348, 6.412, 16.839], [6.433, 9.204, 20.778], [9.933, 3.955, 20.78], [5.915, 2.029, 15.872], [6.3, 9.074, 18.673], [9.882, 3.856, 18.651], [6.435, 7.953, 22.361], [0.967, 0.17, 19.018], [0.033, 1.961, 11.074], [4.68, 3.999, 22.735], [8.181, 4.0, 22.736], [3.463, 7.059, 13.844], [6.434, 1.231, 20.975], [4.301, 7.948, 18.773], [8.186, 6.808, 22.787], [4.684, 0.118, 21.262], [8.199, 5.168, 19.102], [8.138, 8.107, 15.456], [2.934, 3.954, 20.777], [4.598, 1.039, 17.361], [6.339, 4.115, 18.625], [1.183, 0.118, 21.259], [7.908, 0.342, 14.782], [4.684, 5.368, 21.262], [4.683, 9.248, 22.735], [8.183, 0.119, 21.262], [6.434, 3.953, 20.779], [6.749, 4.962, 16.807], [-0.096, 3.935, 15.4], [1.182, 9.249, 22.733], [-0.009, 2.902, 13.501], [6.37, 0.028, 17.312], [2.934, 9.203, 20.777], [9.934, 2.704, 22.362], [2.984, 5.396, 14.944], [1.183, 5.369, 21.262], [1.183, 6.808, 22.787], [8.113, 2.702, 18.236], [4.527, 1.978, 13.777], [2.938, 10.066, 17.587], [8.178, 9.899, 19.151], [5.817, 5.335, 15.626], [9.584, 7.568, 17.818], [4.821, 7.71, 14.344], [6.472, 8.049, 15.734], [7.652, 8.603, 12.571], [2.865, 6.04, 16.716], [1.004, 9.234, 13.687], [5.794, 6.742, 15.096], [2.293, 1.805, 13.788], [1.197, 5.172, 19.156], [5.914, 0.152, 13.422], [1.016, 5.583, 14.236], [4.747, 4.359, 15.041], [2.721, 7.405, 12.513], [5.054, 2.869, 14.912]]}, "run_times": ["melt and quench of 2 cells with the learned potential PET-MAD, 64 runs (162 atoms): 2,350 to 7,315 s each on 4 vCPUs (AMD EPYC, Intel Xeon).", "r²SCAN relaxation, 128 runs (162 atoms): 141 to 1,270 s each on 16 vCPUs (AMD EPYC, Intel Xeon).", "HSE06 single point, 4 runs (162 atoms): 645 to 1,052 s each on 16 vCPUs (AMD EPYC, Intel Xeon)."]}